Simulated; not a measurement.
{"formula": "Ti4VZn", "space_group": "C2/m", "property": "orbital make-up of the electronic states", "method": {"name": "r²SCAN, with Löwdin's projections of the states", "program": "our DFT code", "known_error": "In our tests on 61 crystals, our DFT code and VASP agreed within 0.05 eV on a centre and 1 point on a share nine times in ten, but another choice of orbitals often changes a share by 10 to 60% of itself, and typically moves a centre by 0.1 eV, or by 0.3 for an early metal's d and 0.7 for a metal's p."}, "notes": ["Our DFT code projects the states on free atoms' orbitals, made orthogonal by Löwdin's method, and our own script averages over energy, so counts and shares are approximate.", "A shell's centre is the mean energy of the middle 80% of its filled states, over all its element's atoms, and its marks are the means around their 10% and 90% points. Its count includes its share of the bonds, so a formally empty shell has one too.", "In our tests against measurement (in arXiv:1505.05245 and arXiv:2007.11150), r²SCAN put the d states of Zn and Cd 1.6 to 3.2 eV too high.", "Energies are from the Fermi level, and states are counted down to −17 eV. A shell may have gaps between its marks, so its centre is a mean and needn't be a level. Weight in a distant band can pull a mark far out, and the centre too.", "Densities of states are of both spins, and are converged to about 5%, except beside narrow peaks and in dips. Those at the Fermi level are averaged over about 0.1 eV, so beside a steep edge they take in its tail.", "The rest of the states lies in shells that aren't named, such as most elements' outer s, or in no orbital, as between the atoms. Most metals' empty p shells aren't projected on, so their neighbours' counts and shares take in part of that weight.", "The remaining notes are on the crystal's structure and ground state.", "r²SCAN can give a metal moments that are too large, or that the real one lacks, and can choose the wrong order."], "values": {"filled_shells": {"Ti 3d": {"electrons_per_atom": 3.0, "centre_eV": -1.29, "lower_mark_eV": -2.9, "upper_mark_eV": -0.4}, "V 3d": {"electrons_per_atom": 3.9, "centre_eV": -1.76, "lower_mark_eV": -2.7, "upper_mark_eV": -0.8}, "Zn 3d": {"electrons_per_atom": 9.9, "centre_eV": -7.21, "lower_mark_eV": -7.4, "upper_mark_eV": -7.1}}, "states_at_the_fermi_level_per_eV_per_atom": 0.71, "mean_states_per_eV_per_atom_in_ranges_from_the_fermi_level": {"−1.5 to 0 eV": 1.2, "−0.3 to 0 eV": 0.7, "0 to 0.3 eV": 0.92, "0 to 1.5 eV": 1.23}, "shares_at_the_fermi_level_percent": {"Ti 3d": 65, "V 3d": 11, "the rest": 24}, "states_at_the_fermi_level_per_eV_per_atom_of_its_element": {"Ti 3d": 0.7, "V 3d": 0.45, "Zn 3d": 0.016}}, "structure": {"cell": {"a": 10.763, "b": 3.116, "c": 6.099, "beta": 106.6}, "sites": [["Ti", "4i", 0.3343, 0, 0.1654], ["Ti", "4i", 0.338, 0, 0.6726], ["V", "2a", 0, 0, 0], ["Zn", "2c", 0, 0, 0.5]], "relaxed_in": "r²SCAN", "starting_structure": "a calculated one from the Alexandria database"}, "ground_state": {"method": "r²SCAN", "program": "our DFT code", "energy_above_hull_meV_per_atom": 17, "magnetic_order": "antiferromagnetic"}, "notes_on_the_results": {"notes": ["Within 1.5 eV of the Fermi level the density of states, per eV and atom and averaged over about 0.1 eV, is highest (1.79) at +1.15 eV. Within 1.5 eV of the Fermi level it is lowest (0.65) at −0.10 eV."]}, "run_times": {"this_property": ["Our DFT code, r²SCAN single point with density of states (12 atoms, 252 k-points, 1,573-point k-mesh for the density of states, spin-polarised): 2.1 min on 16 vCPUs (AMD EPYC)."]}}